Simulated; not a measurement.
{"formula": "YZrZn", "space_group": "Cmcm", "property": "orbital make-up of the electronic states", "method": {"name": "r²SCAN, with Löwdin's projections of the states", "program": "our DFT code", "known_error": "In our tests on 61 crystals, our DFT code and VASP agreed within 0.05 eV on a centre and 1 point on a share nine times in ten, but another choice of orbitals often changes a share by 10 to 60% of itself, and typically moves a centre by 0.1 eV, or by 0.3 for an early metal's d and 0.7 for a metal's p."}, "notes": ["Our DFT code projects the states on free atoms' orbitals, made orthogonal by Löwdin's method, and our own script averages over energy, so counts and shares are approximate.", "A shell's centre is the mean energy of the middle 80% of its filled states, over all its element's atoms, and its marks are the means around their 10% and 90% points. Its count includes its share of the bonds, so a formally empty shell has one too.", "In our tests against measurement (in arXiv:1505.05245 and arXiv:2007.11150), r²SCAN put the d states of Zn and Cd 1.6 to 3.2 eV too high.", "Energies are from the Fermi level, and states are counted down to −17 eV. A shell may have gaps between its marks, so its centre is a mean and needn't be a level. Weight in a distant band can pull a mark far out, and the centre too.", "Densities of states are of both spins, and are converged to about 5%, except beside narrow peaks and in dips. Those at the Fermi level are averaged over about 0.1 eV, so beside a steep edge they take in its tail.", "The rest of the states lies in shells that aren't named, such as most elements' outer s, or in no orbital, as between the atoms. Most metals' empty p shells aren't projected on, so their neighbours' counts and shares take in part of that weight.", "The d shell of Y is wide enough to take in part of the neighbours' states, so its weight in the filled states and at the Fermi level can be too high."], "structure": {"cell": {"a": 3.397, "b": 16.008, "c": 5.01}, "sites": [["Y", "4c", 0, 0.0844, 0.25], ["Zr", "4c", 0, 0.7763, 0.25], ["Zn", "4c", 0, 0.4285, 0.25]], "relaxed_in": "r²SCAN", "starting_structure": "a calculated one from the Alexandria database"}, "values": {"filled_shells": {"Y 4d": {"electrons_per_atom": 2.5, "centre_eV": -1.7, "lower_mark_eV": -4.6, "upper_mark_eV": -0.3}, "Zr 4d": {"electrons_per_atom": 3.2, "centre_eV": -1.31, "lower_mark_eV": -2.8, "upper_mark_eV": -0.3}, "Zn 3d": {"electrons_per_atom": 9.9, "centre_eV": -7.27, "lower_mark_eV": -7.4, "upper_mark_eV": -7.1}}, "states_at_the_fermi_level_per_eV_per_atom": 0.81, "mean_states_per_eV_per_atom_in_ranges_from_the_fermi_level": {"−1.5 to 0 eV": 0.85, "−0.3 to 0 eV": 0.75, "0 to 0.3 eV": 0.78, "0 to 1.5 eV": 0.99}, "shares_at_the_fermi_level_percent": {"Zr 4d": 48, "Y 4d": 32, "Zn 3d": 1, "the rest": 19}, "states_at_the_fermi_level_per_eV_per_atom_of_its_element": {"Y 4d": 0.78, "Zr 4d": 1.16, "Zn 3d": 0.014}}, "ground_state": {"method": "r²SCAN", "program": "our DFT code", "energy_above_hull_meV_per_atom": 47, "magnetic_order": "none"}, "notes_on_the_results": {"notes": ["Within 1.5 eV of the Fermi level the density of states, per eV and atom and averaged over about 0.1 eV, is highest (1.44) at +1.30 eV. Within 1.5 eV of the Fermi level it is lowest (0.59) at +0.35 eV."]}, "run_times": {"this_property": ["Our DFT code, r²SCAN single point with density of states (6 atoms, 847 k-points, 5,200-point k-mesh for the density of states): 49 s on 16 vCPUs (Intel Xeon)."]}}